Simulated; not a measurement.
{"formula": "Sr3In2P4", "space_group": "Pnnm", "property": "infrared spectrum", "method": {"name": "r²SCAN+rVV10, from the harmonic vibrations at Γ and the Born charges, with the response to a field in r²SCAN", "program": "dft", "known_error": "In our tests of r²SCAN on 200 measured infrared and Raman lines of 41 crystals, half of the frequencies were within 1.6% and nine in ten within 7%, soft ones worst, but no intensity was compared with a measurement."}, "notes": ["By symmetry, the optical modes are 8Ag + 8B1g + 4B2g + 4B3g, seen in Raman spectra alone; 4B1u + 9B2u + 9B3u, seen in infrared spectra alone; and 5Au, seen in neither.", "The lines are at their harmonic, transverse frequencies. Stability away from Γ wasn't calculated. Intensities are areas, averaged over directions and for a mole of the formula as it's written. A relative one has the largest as 100, and is null where symmetry forbids the line. Brackets give the direction of the field that is absorbed. Only the main shares of the kinetic energy are given. A line with no motion named may still stretch bonds."], "caution": "Some of these results are doubtful; see the notes after them.", "values": {"infrared_active_lines": 22, "strongest_line_cm-1": 244, "its_intensity_km_per_mol": 1000, "total_intensity_km_per_mol": 4349, "highest_polar_longitudinal_frequency_cm-1": 332, "lines": [{"frequency_cm-1": 40, "symmetry": "B2u (∥ b)", "relative_intensity": 0, "raman_active": false, "kinetic_energy": "In 53%, Sr 25%, P 22%"}, {"frequency_cm-1": 56, "symmetry": "Ag", "relative_intensity": null, "raman_active": true, "kinetic_energy": "Sr 90%"}, {"frequency_cm-1": 59, "symmetry": "B2g", "relative_intensity": null, "raman_active": true, "kinetic_energy": "In 59%, Sr 29%"}, {"frequency_cm-1": 60, "symmetry": "Au", "relative_intensity": null, "raman_active": false, "kinetic_energy": "In 58%, Sr 27%"}, {"frequency_cm-1": 62, "symmetry": "B3u (∥ a)", "relative_intensity": 5, "raman_active": false, "kinetic_energy": "Sr 78%, In 16%"}, {"frequency_cm-1": 73, "symmetry": "B3g", "relative_intensity": null, "raman_active": true, "kinetic_energy": "In 88%"}, {"frequency_cm-1": 88, "symmetry": "Ag", "relative_intensity": null, "raman_active": true, "kinetic_energy": "In 46%, Sr 37%, P 17%"}, {"frequency_cm-1": 89, "symmetry": "B3u (∥ a)", "relative_intensity": 2, "raman_active": false, "kinetic_energy": "In 64%, Sr 20%, P 16%"}, {"frequency_cm-1": 91, "symmetry": "B2u (∥ b)", "relative_intensity": 0, "raman_active": false, "kinetic_energy": "Sr 88%"}, {"frequency_cm-1": 91, "symmetry": "B1g", "relative_intensity": null, "raman_active": true, "kinetic_energy": "Sr 75%, In 22%"}, {"frequency_cm-1": 96, "symmetry": "Au", "relative_intensity": null, "raman_active": false, "kinetic_energy": "Sr 66%, In 22%"}, {"frequency_cm-1": 99, "symmetry": "B2g", "relative_intensity": null, "raman_active": true, "kinetic_energy": "Sr 62%, In 33%"}, {"frequency_cm-1": 101, "symmetry": "B3g", "relative_intensity": null, "raman_active": true, "kinetic_energy": "Sr 89%"}, {"frequency_cm-1": 105, "symmetry": "B1u (∥ c)", "relative_intensity": 0, "raman_active": false, "kinetic_energy": "In 51%, Sr 45%"}, {"frequency_cm-1": 107, "symmetry": "B1g", "relative_intensity": null, "raman_active": true, "kinetic_energy": "In 71%, P 21%"}, {"frequency_cm-1": 107, "symmetry": "B3u (∥ a)", "relative_intensity": 0, "raman_active": false, "kinetic_energy": "Sr 82%"}, {"frequency_cm-1": 109, "symmetry": "Ag", "relative_intensity": null, "raman_active": true, "kinetic_energy": "In 75%"}, {"frequency_cm-1": 115, "symmetry": "B1u (∥ c)", "relative_intensity": 0, "raman_active": false, "kinetic_energy": "Sr 90%"}, {"frequency_cm-1": 117, "symmetry": "B1g", "relative_intensity": null, "raman_active": true, "kinetic_energy": "Sr 50%, In 41%"}, {"frequency_cm-1": 118, "symmetry": "B3u (∥ a)", "relative_intensity": 0, "raman_active": false, "kinetic_energy": "Sr 79%"}, {"frequency_cm-1": 120, "symmetry": "Au", "relative_intensity": null, "raman_active": false, "kinetic_energy": "Sr 87%"}, {"frequency_cm-1": 120, "symmetry": "B2u (∥ b)", "relative_intensity": 0, "raman_active": false, "kinetic_energy": "Sr 74%, In 20%"}, {"frequency_cm-1": 135, "symmetry": "B1g", "relative_intensity": null, "raman_active": true, "kinetic_energy": "Sr 52%, In 31%, P 16%"}, {"frequency_cm-1": 143, "symmetry": "Ag", "relative_intensity": null, "raman_active": true, "kinetic_energy": "Sr 53%, In 32%"}, {"frequency_cm-1": 143, "symmetry": "B2u (∥ b)", "relative_intensity": 1, "raman_active": false, "kinetic_energy": "Sr 73%, In 19%"}, {"frequency_cm-1": 160, "symmetry": "B3u (∥ a)", "relative_intensity": 44, "raman_active": false, "kinetic_energy": "Sr 52%, P 46%"}, {"frequency_cm-1": 166, "symmetry": "B2u (∥ b)", "relative_intensity": 21, "raman_active": false, "kinetic_energy": "Sr 73%, P 19%"}, {"frequency_cm-1": 170, "symmetry": "Ag", "relative_intensity": null, "raman_active": true, "kinetic_energy": "P 77%, In 16%"}, {"frequency_cm-1": 174, "symmetry": "B2u (∥ b)", "relative_intensity": 4, "raman_active": false, "kinetic_energy": "P 67%, In 17%, Sr 16%"}, {"frequency_cm-1": 176, "symmetry": "B1g", "relative_intensity": null, "raman_active": true, "kinetic_energy": "P 81%"}, {"frequency_cm-1": 177, "symmetry": "B3u (∥ a)", "relative_intensity": 11, "raman_active": false, "kinetic_energy": "P 40%, Sr 38%, In 22%"}, {"frequency_cm-1": 212, "symmetry": "B2g", "relative_intensity": null, "raman_active": true, "kinetic_energy": "P 94%"}, {"frequency_cm-1": 212, "symmetry": "B3g", "relative_intensity": null, "raman_active": true, "kinetic_energy": "P 93%"}, {"frequency_cm-1": 223, "symmetry": "Au", "relative_intensity": null, "raman_active": false, "kinetic_energy": "P 81%, Sr 18%"}, {"frequency_cm-1": 224, "symmetry": "B1u (∥ c)", "relative_intensity": 67, "raman_active": false, "kinetic_energy": "P 80%, Sr 20%"}, {"frequency_cm-1": 244, "symmetry": "B2u (∥ b)", "relative_intensity": 100, "raman_active": false, "kinetic_energy": "P 82%", "motion": "stretches In–P"}, {"frequency_cm-1": 252, "symmetry": "B1u (∥ c)", "relative_intensity": 87, "raman_active": false, "kinetic_energy": "P 89%", "motion": "stretches In–P"}, {"frequency_cm-1": 253, "symmetry": "B2g", "relative_intensity": null, "raman_active": true, "kinetic_energy": "P 89%", "motion": "stretches In–P"}, {"frequency_cm-1": 255, "symmetry": "Au", "relative_intensity": null, "raman_active": false, "kinetic_energy": "P 90%", "motion": "stretches In–P"}, {"frequency_cm-1": 255, "symmetry": "B3g", "relative_intensity": null, "raman_active": true, "kinetic_energy": "P 90%", "motion": "stretches In–P"}, {"frequency_cm-1": 257, "symmetry": "B3u (∥ a)", "relative_intensity": 29, "raman_active": false, "kinetic_energy": "P 88%", "motion": "stretches In–P"}, {"frequency_cm-1": 258, "symmetry": "Ag", "relative_intensity": null, "raman_active": true, "kinetic_energy": "P 83%, In 17%", "motion": "stretches In–P"}, {"frequency_cm-1": 275, "symmetry": "B2u (∥ b)", "relative_intensity": 5, "raman_active": false, "kinetic_energy": "P 81%, In 19%", "motion": "stretches In–P"}, {"frequency_cm-1": 279, "symmetry": "B1g", "relative_intensity": null, "raman_active": true, "kinetic_energy": "P 86%", "motion": "stretches In–P"}, {"frequency_cm-1": 282, "symmetry": "B3u (∥ a)", "relative_intensity": 28, "raman_active": false, "kinetic_energy": "P 87%", "motion": "stretches In–P"}, {"frequency_cm-1": 294, "symmetry": "Ag", "relative_intensity": null, "raman_active": true, "kinetic_energy": "P 96%", "motion": "stretches In–P"}, {"frequency_cm-1": 301, "symmetry": "B2u (∥ b)", "relative_intensity": 21, "raman_active": false, "kinetic_energy": "P 93%", "motion": "stretches In–P"}, {"frequency_cm-1": 302, "symmetry": "B1g", "relative_intensity": null, "raman_active": true, "kinetic_energy": "P 91%", "motion": "stretches In–P"}, {"frequency_cm-1": 309, "symmetry": "Ag", "relative_intensity": null, "raman_active": true, "kinetic_energy": "P 93%", "motion": "stretches In–P"}, {"frequency_cm-1": 310, "symmetry": "B1g", "relative_intensity": null, "raman_active": true, "kinetic_energy": "P 91%", "motion": "stretches In–P"}, {"frequency_cm-1": 324, "symmetry": "B3u (∥ a)", "relative_intensity": 7, "raman_active": false, "kinetic_energy": "P 85%", "motion": "stretches In–P"}]}, "structure": {"cell": {"a": 6.849, "b": 16.289, "c": 4.297}, "sites": [["Sr", "2a", 0, 0, 0], ["Sr", "4g", 0.2883, 0.1985, 0], ["In", "4g", 0.1341, 0.4146, 0], ["P", "4g", 0.2388, 0.5676, 0], ["P", "4g", 0.2453, 0.8339, 0]], "relaxed_in": "r²SCAN+rVV10", "starting_structure": "a calculated one from the Materials Project"}, "ground_state": {"method": "r²SCAN+rVV10", "program": "dft", "energy_above_hull_meV_per_atom": 0, "magnetic_order": "none"}, "notes_on_the_results": {"notes": ["The second strongest line, at 252 cm⁻¹, is 87% as strong as the strongest, so a small error could make them change places.", "The Born charges, as means over directions and each element's atoms, are 2.40 for Sr, 2.38 for In and −2.99 for P.", "The remaining notes are on the crystal's structure and ground state.", "Learned potentials relaxed some other structures of this formula and put them higher, and DFT didn't calculate them, so one may still be lower.", "At its size, the gap in r²SCAN+rVV10 is typically 20 to 40% too narrow, by our tests, and can be under half the real one."]}, "run_times": {"this_property": ["r²SCAN+rVV10 finite-difference Γ-point phonons with their ground state (18 atoms, 48 k-points): 2.0 min on 16 vCPUs (AMD EPYC).", "r²SCAN DFPT permittivity and Born charges with their ground state (18 atoms, 48 k-points, 234-point k-mesh for the density and further k-points of its own for the field's response): 2.6 min on 16 vCPUs (AMD EPYC).", "Together these used 74 vCPU-minutes."]}}